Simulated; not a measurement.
{"property": "binding energies and charge levels of a defect pair", "host": "β-Si₃N₄", "formula": "Si3N4", "space_group": "P6_3/m", "defect": "B on a site of Si next to a vacancy of N", "symbol": "B_Si–v_N", "method": "The defects' values and the gaps are calculated by DFT, and not measured. The main ones are the hybrid HSE06's, with PBE0's and r²SCAN's beside them where those were obtained. The program is the DFT code, a plane-wave PAW code, at 420 eV, with one mean-value k-point in each supercell. In every functional the cell is held at r²SCAN's lattice, and the host's sites and the distances between them are r²SCAN's. At each charge r²SCAN relaxed many starts in the small cell (sites, bonds made or broken, spins and random moves), and the best of those in the main cell. HSE06 then relaxed the best few at the charges that might be stable, with further starts where a carrier might settle on one atom. PBE0, whose gap is wider, relaxed HSE06's lowest states again. Charged cells have Kumagai and Oba's correction (Phys. Rev. B 89, 195205), by our own code, with the static permittivity. Band edges are the perfect crystal's in the same functional, a hybrid's from a coarse mesh plus r²SCAN's change to a fine one, and they aren't shifted to the measured gap. As a check of the size, r²SCAN's lowest structures were relaxed again in the large cell. There is no spin–orbit coupling, dispersion term or vibrational energy. Each run's spin is collinear and fixed. Open shells with no net spin were tried only on dangling bonds in a covalent crystal, or where some moments had turned over by themselves. Holes on separate anions were mostly tried only with parallel spins, so their net spin is undecided.", "known_error": "Against 60 measured levels of pairs, most of them in Si and none a deep one in an oxide, this method's HSE06 missed by 0.09 eV on average and by at most 0.42, so close levels or spins may be in the wrong order, and 14 of the 60 came out metastable or at or beyond a band's edge. Against 18 measured binding energies HSE06 missed by 0.21 eV on average and by at most 0.74, nearly always binding too strongly. Other functionals' values weren't checked against measurements. Levels in wide-gap oxides and nitrides are probably less sure, since they move with the share of exact exchange. The large cell moved about 95% of r²SCAN's levels and bindings by 0.09 eV or less, though it tends to move a layered host's further. Searching 61 defects again, with three times the random moves, found a lower state in HSE06 for 5 of them, by 0.2 to 0.5 eV, and at 7 of 183 stable charges.", "definitions": "The two parts are nearest neighbours of their kinds of site, and an interstitial lies beside its partner or on an atom beside it. A binding energy is the separate parts' energy less the pair's, so it's positive where they attract. At a fixed charge the parts share it in the cheapest way that their counted states allow, which may leave a hole (h⁺) or an electron (e⁻) to the crystal. At a given Fermi level each has its own stable charge, and electrons come and go at that level. A neutral defect is the lowest of its neutral state and its charged ones with their carriers given to the crystal, at the band's edge or self-trapped. Each charge has the lowest sites, shape and spin that were found for it, so a level may join states on unlike sites. Levels are thermodynamic. Stable charges, structures and unlabelled values are HSE06's. A level at or just beyond an edge is of a localised state, and may lie inside the real gap, above all where HSE06's is too narrow. Another functional's values are for the same charges, from its own valence band, and may lie outside its own gap. They're left out where no such state was obtained in it, or its lowest isn't counted. A state isn't counted if a carrier has over 30% of its weight spread on the far half of the atoms, so shallow, hydrogen-like levels are missing, and such a donor or acceptor shows as charged across the gap. Nor is one in which the host breaks down at an extreme charge, by joining its anions with more holes than the parts bring or by further atoms leaving their sites, though most that have a milder charge's shape do count, as do most pairs with v_O at +2. Such states weren't searched in full. A state's energy is its cell's less the perfect cell's, with its electrons exchanged at the valence band's top and no reservoir for its atoms. Its nearest atoms are in Å from its middle. An atom's moment is the spin in its share of the cell, which can be a neighbour's dangling bond's. A small v is a vacancy.", "notes_with_values_in_HSE06_unless_they_name_another_method": ["Some of these results are doubtful; see the notes after them."], "band_gap_eV": {"HSE06": 5.78, "PBE0": 6.54, "r2SCAN": 4.99}, "binding_energies": {"at_fixed_charge": [{"reaction": "B_Si(-1) + v_N(+3) → B_Si–v_N(+2)", "binding_eV": {"HSE06": 4.06, "PBE0": 4.06, "r2SCAN": 4.03, "r2SCAN_in_the_large_cell": 3.98}}, {"reaction": "B_Si(-1) + v_N(+1) → B_Si–v_N(0)", "binding_eV": {"HSE06": 2.85, "PBE0": 2.86, "r2SCAN": 2.8, "r2SCAN_in_the_large_cell": 2.79}}, {"reaction": "B_Si(-1) + v_N(-1) → B_Si–v_N(-2)", "binding_eV": {"HSE06": -0.67, "PBE0": -0.66, "r2SCAN": -0.63, "r2SCAN_in_the_large_cell": -0.6}}, {"reaction": "B_Si(-1) + v_N(-3) → B_Si–v_N(-4)", "binding_eV": {"HSE06": -1.71, "PBE0": -1.68, "r2SCAN": -1.69, "r2SCAN_in_the_large_cell": -1.71}}], "by_fermi_level_in_HSE06": [{"fermi_level": "the valence band's top", "reaction": "B_Si(0) + v_N(+3) + e⁻ → B_Si–v_N(+2)", "binding_eV": {"HSE06": 3.25}}, {"fermi_level": "mid-gap", "reaction": "B_Si(-1) + v_N(0) → B_Si–v_N(0) + e⁻", "binding_eV": {"HSE06": 2.81}}, {"fermi_level": "the conduction band's bottom", "reaction": "B_Si(-1) + v_N(-3) → B_Si–v_N(-4)", "binding_eV": {"HSE06": -1.71}}], "between_neutral_defects_in_HSE06": {"binding_eV": {"HSE06": 4.89}, "with_their_carriers_in_the_crystal": []}}, "stable_charges_in_HSE06": [2, 0, -2, -4], "charge_transition_levels": [{"transition": "(+2/0)", "above_valence_band_eV": {"HSE06": 1.16, "PBE0": 1.54, "r2SCAN": 0.5, "r2SCAN_in_the_large_cell": 0.51}, "below_conduction_band_in_HSE06_eV": 4.62}, {"transition": "(0/-2)", "above_valence_band_eV": {"HSE06": 4.68, "PBE0": 5.07, "r2SCAN": 4.05, "r2SCAN_in_the_large_cell": 4.04}, "below_conduction_band_in_HSE06_eV": 1.09}, {"transition": "(-2/-4)", "above_valence_band_eV": {"HSE06": 5.75, "PBE0": 6.14, "r2SCAN": 5.11, "r2SCAN_in_the_large_cell": 5.15}, "below_conduction_band_in_HSE06_eV": 0.02}], "levels_of_metastable_charges_between": [{"transition": "(+2/+1)", "above_valence_band_eV": {"HSE06": 1.58, "r2SCAN": 0.81}, "below_conduction_band_in_HSE06_eV": 4.2}, {"transition": "(+1/0)", "above_valence_band_eV": {"HSE06": 0.74, "r2SCAN": 0.2}, "below_conduction_band_in_HSE06_eV": 5.04}, {"transition": "(0/-1)", "above_valence_band_eV": {"HSE06": 4.84, "r2SCAN": 4.18}, "below_conduction_band_in_HSE06_eV": 0.93}, {"transition": "(-1/-2)", "above_valence_band_eV": {"HSE06": 4.53, "r2SCAN": 3.93}, "below_conduction_band_in_HSE06_eV": 1.25}, {"transition": "(-3/-4)", "above_valence_band_eV": {"HSE06": 5.57, "r2SCAN": 5.04}, "below_conduction_band_in_HSE06_eV": 0.2}], "parts_alone": {"B_Si": {"stable_charges_in_HSE06": [0, -1], "charge_transition_levels": [{"transition": "(0/-1)", "above_valence_band_eV": {"HSE06": 0.81, "PBE0": 1.18, "r2SCAN": 0.34, "r2SCAN_in_the_large_cell": 0.33}, "below_conduction_band_in_HSE06_eV": 4.97}]}, "v_N": {"stable_charges_in_HSE06": [3, 1, 0, -1, -2, -3], "charge_transition_levels": [{"transition": "(+3/+1)", "above_valence_band_eV": {"HSE06": 0.55, "PBE0": 0.94, "r2SCAN": -0.11, "r2SCAN_in_the_large_cell": -0.09}, "below_conduction_band_in_HSE06_eV": 5.22}, {"transition": "(+1/0)", "above_valence_band_eV": {"HSE06": 2.85, "PBE0": 3.23, "r2SCAN": 2.21, "r2SCAN_in_the_large_cell": 2.21}, "below_conduction_band_in_HSE06_eV": 2.93}, {"transition": "(0/-1)", "above_valence_band_eV": {"HSE06": 3.01, "PBE0": 3.39, "r2SCAN": 2.47, "r2SCAN_in_the_large_cell": 2.47}, "below_conduction_band_in_HSE06_eV": 2.77}, {"transition": "(-1/-2)", "above_valence_band_eV": {"HSE06": 5.05, "PBE0": 5.44, "r2SCAN": 4.34, "r2SCAN_in_the_large_cell": 4.34}, "below_conduction_band_in_HSE06_eV": 0.73}, {"transition": "(-2/-3)", "above_valence_band_eV": {"HSE06": 5.42, "PBE0": 5.81, "r2SCAN": 4.84, "r2SCAN_in_the_large_cell": 4.86}, "below_conduction_band_in_HSE06_eV": 0.36}], "levels_of_metastable_charges_between": [{"transition": "(+3/+2)", "above_valence_band_eV": {"HSE06": 1.06, "PBE0": 1.45, "r2SCAN": 0.28, "r2SCAN_in_the_large_cell": 0.32}, "below_conduction_band_in_HSE06_eV": 4.71}, {"transition": "(+2/+1)", "above_valence_band_eV": {"HSE06": 0.05, "PBE0": 0.43, "r2SCAN": -0.51, "r2SCAN_in_the_large_cell": -0.51}, "below_conduction_band_in_HSE06_eV": 5.73}]}}, "states": [{"method": "HSE06", "charge": 2, "stable_for_fermi_levels_eV": [0.0, 1.16], "net_spin_μB": 0, "structure": "One B lies 0.65 Å from a 4-fold site of Si, with 3 N at 1.47 to 1.49 Å. A 3-fold site of N is empty, 2.37 Å from the B.", "energy_eV": {"HSE06": 865.774}, "of_which_Kumagai_Oba_correction_eV": 0.586, "nearest_atoms": ["B -0.09 -1.18 0.00", "N 1.37 -1.27 0.00", "N -0.82 -1.15 -1.30", "N -0.82 -1.15 1.30", "Si 2.30 2.15 0.00", "Si -1.86 2.62 0.00"]}, {"method": "HSE06", "charge": 1, "stable_for_fermi_levels_eV": null, "net_spin_μB": 1, "structure": "One B lies 0.64 Å from a 4-fold site of Si, with 3 N at 1.47 to 1.50 Å. A 3-fold site of N is empty, 2.37 Å from the B. Its largest moments, in μB, are 0.31 on Si and 0.30 on Si.", "energy_eV": {"HSE06": 867.35}, "of_which_Kumagai_Oba_correction_eV": 0.093}, {"method": "HSE06", "charge": 0, "stable_for_fermi_levels_eV": [1.16, 4.68], "net_spin_μB": 0, "structure": "One B lies 0.64 Å from a 4-fold site of Si, with 3 N at 1.46 to 1.50 Å. A 3-fold site of N is empty, 2.37 Å from the B.", "energy_eV": {"HSE06": 868.087}, "of_which_Kumagai_Oba_correction_eV": 0, "nearest_atoms": ["B -0.10 -1.18 0.00", "N 1.36 -1.29 0.00", "N -0.82 -1.16 -1.31", "N -0.82 -1.16 1.31", "Si -1.08 2.20 0.00", "Si 1.51 1.87 0.00"]}, {"method": "HSE06", "charge": -1, "stable_for_fermi_levels_eV": null, "net_spin_μB": 1, "structure": "One B lies 0.60 Å from a 4-fold site of Si, with 3 N at 1.47 to 1.50 Å. A 3-fold site of N is empty, 2.33 Å from the B. Its largest moments, in μB, are 0.33 on Si and 0.26 on Si.", "energy_eV": {"HSE06": 872.929}, "of_which_Kumagai_Oba_correction_eV": 0.314}, {"method": "HSE06", "charge": -2, "stable_for_fermi_levels_eV": [4.68, 5.75], "net_spin_μB": 0, "structure": "One B lies on a 4-fold site of Si, with 3 N at 1.56 to 1.64 Å and 1 Si at 2.16 Å. Of the host's other atoms, these have drawn together: Si–Si from 3.00 to 2.45 Å. Of the host's other atoms, these have drawn apart: Si–N from 1.73 to 2.46 Å.", "energy_eV": {"HSE06": 877.456}, "of_which_Kumagai_Oba_correction_eV": 1.042, "nearest_atoms": ["B 0.00 0.00 0.00", "N -1.37 -0.73 0.00", "N 0.17 0.94 -1.33", "N 0.17 0.94 1.33", "Si 1.17 -1.82 0.00"], "next_state_found": {"method": "HSE06", "higher_by_eV": {"HSE06": 0.18}, "net_spin_μB": 0, "structure": "One B lies 0.30 Å from a 4-fold site of Si, with 3 N at 1.56 to 1.77 Å and 1 Si at 2.19 Å. A 3-fold site of N is empty, 1.85 Å from the B. Of the host's other atoms, these have drawn together: Si–Si from 3.05 to 2.50 Å. Of the host's other atoms, these have drawn apart: N–Si from 1.74 to 2.29 Å."}}, {"method": "HSE06", "charge": -3, "stable_for_fermi_levels_eV": null, "net_spin_μB": 1, "structure": "One B lies on a 4-fold site of Si, with 3 N at 1.58 to 1.73 Å and 1 Si at 2.12 Å. Of the host's other atoms, these have drawn together: Si–Si from 3.05 to 2.31 Å. Of the host's other atoms, these have drawn apart: N–Si from 1.74 to 2.46 Å. Its largest moments, in μB, are 0.33 on Si.", "energy_eV": {"HSE06": 883.385}, "of_which_Kumagai_Oba_correction_eV": 2.153}, {"method": "HSE06", "charge": -4, "stable_for_fermi_levels_eV": [5.75, 5.78], "net_spin_μB": 0, "structure": "One B lies on a 4-fold site of Si, with 3 N at 1.59 to 1.67 Å and 1 Si at 2.03 Å. One Si lies 0.83 Å from a 3-fold site of N, with 1 N at 1.86 Å, 1 B at 2.03 Å and 1 Si at 2.30 Å. A 4-fold site of Si is empty, 2.99 Å from the B and 1.33 Å from the Si. Those two atoms are 2.03 Å apart.", "energy_eV": {"HSE06": 888.958}, "of_which_Kumagai_Oba_correction_eV": 3.608, "nearest_atoms": ["B -0.15 -0.30 -1.61", "Si 0.35 0.37 0.24", "N -1.51 -1.13 -1.58", "N 1.17 -1.18 -1.74", "N 1.19 -0.99 1.20", "N -0.20 0.76 -2.89", "N -1.61 -1.11 1.32", "N -0.13 1.01 2.94", "Si -0.44 2.52 0.09"], "next_state_found": {"method": "HSE06", "higher_by_eV": {"HSE06": 0.15}, "net_spin_μB": 0, "structure": "One Si lies between the sites, with 1 N at 1.95 Å, 1 B at 2.08 Å and 1 Si at 2.32 Å. One B lies on a 4-fold site of Si, with 3 N at 1.58 to 1.66 Å and 1 Si at 2.08 Å. A 4-fold site of Si is empty, 1.57 Å from the Si and 3.13 Å from the B. A 3-fold site of N is empty, 1.09 Å from the Si and 1.89 Å from the B. The two empty sites are 1.73 Å apart. Those two atoms are 2.08 Å apart."}}], "search": {"charges_tried": [-6, -5, -4, -3, -2, -1, 0, 1, 2, 3, 4], "r2SCAN_relaxations_in_the_small_cell": 588, "r2SCAN_relaxations_in_the_main_cell": 58, "HSE06_relaxations": 23}, "host_crystal": {"lattice": "relaxed in r²SCAN", "primitive_cell_Å": ["0.0000 0.0000 -2.9056", "3.8027 -6.5865 0.0000", "-7.6055 0.0000 0.0000"], "atoms_Å": ["Si -4.0126 -3.9121 -2.1792", "Si 0.2099 -2.6744 -0.7264", "Si 1.3817 -5.4311 -0.7264", "Si -5.1844 -1.1554 -2.1792", "Si -2.2112 -1.5190 -2.1792", "Si -1.5916 -5.0676 -0.7264", "N -3.8027 -2.1955 -2.1792", "N 0.0000 -4.3910 -0.7264", "N -2.4278 -4.6168 -2.1792", "N -1.3750 -1.9697 -0.7264", "N -4.8211 -4.4109 -0.7264", "N 1.0184 -2.1756 -2.1792", "N 1.4094 -6.3806 -2.1792", "N -5.2121 -0.2059 -0.7264"], "static_permittivity_in_r2SCAN_xx_yy_zz": [7.7, 7.7, 7.7], "supercells": {"small": {"atoms": 84, "nearest_image_Å": 9.6}, "main": {"atoms": 168, "nearest_image_Å": 13.2, "matrix": [[0, 2, 1], [0, 1, -1], [-4, -1, 0]], "k_point": [0.105, -0.188, -0.292]}, "large": {"atoms": 336, "nearest_image_Å": 16.3}}}, "notes_on_the_results": {"notes_with_values_in_HSE06_unless_they_name_another_method": ["B_Si–v_N(-2) has no site that counts as empty, since an atom has moved to within 1 Å of the vacancy's.", "B_Si–v_N(-4) is metastable: in r²SCAN the same atoms are 0.14 eV lower as another defect, which isn't counted and wasn't itself searched. There: One B lies 0.30 Å from a 3-fold site of N, with 3 Si at 1.90 to 1.96 Å. A 4-fold site of Si is empty, 1.56 Å from the B. Of the host's other atoms, these have drawn apart: Si–N from 1.73 to 2.69 Å.", "B_Si–v_N(-4) has more of the host's atoms off their sites than at +2, so its further carriers may be held by the rearranged host as much as by the defect.", "B_Si–v_N(-4) has a charge correction of 3.6 eV, so its energy is less sure."]}, "run_times": ["search of many r²SCAN relaxations, four at a time, in the small cell, 16 runs (83 to 84 atoms): 464 to 1,429 s each on 16 vCPUs (AMD EPYC).", "r²SCAN relaxation, in the main cell, 61 runs: 41 to 343 s each on 8 vCPUs (AMD EPYC, Intel Xeon).", "HSE06 band edges, in the primitive cell (14 atoms): 13 s on 32 vCPUs (AMD EPYC).", "r²SCAN band edges, in the primitive cell, 2 runs (14 atoms): 4 to 16 s each on 32 vCPUs (AMD EPYC).", "HSE06 relaxation, in the main cell, 24 runs: 5 to 18 s each on one H100.", "r²SCAN relaxation, in the large cell: 35 s on 32 vCPUs (AMD EPYC).", "r²SCAN relaxation, in the large cell, 4 runs: 5 to 7 s each on one H100.", "PBE0 relaxation, in the main cell, 5 runs: 5 s each on one H100.", "PBE0 band edges, in the primitive cell (14 atoms): 11 s on 32 vCPUs (AMD EPYC)."]}